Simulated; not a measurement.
{"formula": "Hf4MnIr3", "space_group": "I4/mmm", "property": "magnetic ground state among collinear orders", "method": {"name": "r²SCAN", "program": "dft", "known_error": "On metals of V to Ni other than oxides and halides in our tests, it told rightly whether a magnet has a net moment or is an antiferromagnet in 82 of 96, made strong magnets' net moments 14% too large on average, and gave moments to 13 of 22 that have no magnetic order. Its competing phases and elements may have used any of our builds. Put on one zero, their energies agreed within 0.13 meV per atom in nine of ten, but about one magnetic run in fifty ended in another state."}, "notes": ["The values leave out spin–orbit coupling."], "structure": {"cell": {"a": 4.507, "c": 13.413}, "sites": [["Hf", "8g", 0, 0.5, 0.1221], ["Mn", "2a", 0, 0, 0], ["Ir", "2b", 0, 0, 0.5], ["Ir", "4e", 0, 0, 0.2381]], "relaxed_in": "r²SCAN", "starting_structure": "a calculated one from the Alexandria database"}, "values": {"magnetic_order": "none", "kind_of_order_is_decided_in_this_method": true, "net_moment_μB_per_formula_unit": 0.0}, "ground_state": {"method": "r²SCAN", "program": "dft", "energy_above_hull_meV_per_atom": 68}, "notes_on_the_results": {"notes": ["No lower state came from starting with parallel or opposed spins."]}}